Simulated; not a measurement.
{"formula": "BaLaIr4Ge4", "space_group": "P4/mmm", "property": "orbital make-up of the electronic states", "method": {"name": "r²SCAN, with Löwdin's projections of the states", "program": "our DFT code", "known_error": "In our tests on 61 crystals, our DFT code and VASP agreed within 0.05 eV on a centre and 1 point on a share nine times in ten, but another choice of orbitals often changes a share by 10 to 60% of itself, and typically moves a centre by 0.1 eV, or by 0.3 for an early metal's d and 0.7 for a metal's p."}, "notes": ["Our DFT code projects the states on free atoms' orbitals, made orthogonal by Löwdin's method, and our own script averages over energy, so counts and shares are approximate.", "A shell's centre is the mean energy of the middle 80% of its filled states, over all its element's atoms, and its marks are the means around their 10% and 90% points. Its count includes its share of the bonds, so a formally empty shell has one too.", "Energies are from the Fermi level, and states are counted down to −12 eV, or −17 for Ba 5p, La 5d, Ge 4s and Ge 4p. A shell may have gaps between its marks, so its centre is a mean and needn't be a level. Weight in a distant band can pull a mark far out, and the centre too.", "Densities of states are of both spins, and are converged to about 5%, except beside narrow peaks and in dips. Those at the Fermi level are averaged over about 0.1 eV, so beside a steep edge they take in its tail.", "The rest of the states lies in shells that aren't named, such as most elements' outer s, or in no orbital, as between the atoms. Most metals' empty p shells aren't projected on, so their neighbours' counts and shares take in part of that weight.", "The empty d shell of Ba is projected on for the shares, and not for the counts.", "The d shells of Ba and La are wide enough to take in part of the neighbours' states, so their weight in the filled states and at the Fermi level can be too high.", "The f shell of La is empty in the free atom, so its count is mixed in from other states, and its weight in the filled states and at the Fermi level depends much on the projection.", "These states are calculated without spin–orbit coupling, which would split Ba 5p and Ir 5d."], "values": {"filled_shells": {"Ba 5p": {"electrons_per_atom": 6.0, "centre_eV": -13.63, "lower_mark_eV": -14.0, "upper_mark_eV": -12.4}, "La 5d": {"electrons_per_atom": 2.1, "centre_eV": -3.32, "lower_mark_eV": -8.7, "upper_mark_eV": -0.4}, "La 4f": {"electrons_per_atom": 0.2, "centre_eV": -2.48, "lower_mark_eV": -5.8, "upper_mark_eV": -0.4}, "Ir 5d": {"electrons_per_atom": 8.1, "centre_eV": -3.31, "lower_mark_eV": -5.8, "upper_mark_eV": -1.5}, "Ge 4s": {"electrons_per_atom": 1.4, "centre_eV": -9.49, "lower_mark_eV": -11.1, "upper_mark_eV": -3.6}, "Ge 4p": {"electrons_per_atom": 2.9, "centre_eV": -4.01, "lower_mark_eV": -6.7, "upper_mark_eV": -1.2}}, "states_at_the_fermi_level_per_eV_per_atom": 0.5, "mean_states_per_eV_per_atom_in_ranges_from_the_fermi_level": {"−1.5 to 0 eV": 0.38, "−0.3 to 0 eV": 0.39, "0 to 0.3 eV": 0.51, "0 to 1.5 eV": 0.62}, "shares_at_the_fermi_level_percent": {"Ir 5d": 29, "La 5d": 24, "Ge 4p": 20, "Ba 5d": 13, "Ge 4s": 2, "La 4f": 2, "the rest": 10}, "states_at_the_fermi_level_per_eV_per_atom_of_its_element": {"Ba 5d": 0.66, "La 5d": 1.21, "La 4f": 0.078, "Ir 5d": 0.36, "Ge 4s": 0.027, "Ge 4p": 0.25}}, "structure": {"cell": {"a": 4.202, "c": 11.289}, "sites": [["Ba", "1a", 0, 0, 0], ["La", "1d", 0.5, 0.5, 0.5], ["Ir", "4i", 0, 0.5, 0.2668], ["Ge", "2g", 0, 0, 0.3784], ["Ge", "2h", 0.5, 0.5, 0.1505]], "relaxed_in": "r²SCAN", "starting_structure": "a calculated one, made by putting other elements into a structure from the Materials Project or the Crystallography Open Database and relaxing it with the learned potential PET-OMat"}, "ground_state": {"method": "r²SCAN", "program": "our DFT code", "energy_above_hull_meV_per_atom": 28, "magnetic_order": "none"}, "notes_on_the_results": {"notes": ["Within 1.5 eV of the Fermi level the density of states, per eV and atom and averaged over about 0.1 eV, is highest (1.07) at +1.00 eV. It stays above half of that from +0.78 to +1.48 eV. Within 1.5 eV of the Fermi level it is lowest (0.25) at −1.00 eV."]}, "run_times": {"this_property": ["Our DFT code, r²SCAN single point with density of states, 2 runs (10 atoms, 324 k-points, 1,536-point k-mesh for the density of states): 23 s each on 16 vCPUs (AMD EPYC).", "Of these, the runs added for the analysis of the shells (methods run: r²SCAN) used 6.1 vCPU-minutes.", "Of these, the runs added for the analysis of the Fermi level (methods run: r²SCAN) used 6.1 vCPU-minutes.", "A calculation may also rest on runs that weren't added for it."]}}